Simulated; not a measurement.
{"formula": "Ca2I3Cl", "space_group": "C2/m", "property": "one free layer's structure and bands, and the energy to peel it off the crystal", "method": {"name": "r²SCAN+rVV10, with HSE06 for the gap that is marked so", "program": "dft", "known_error": "In our tests its exfoliation energies lay within the wide scatter of measurements for three crystals and 35% under the one measurement for a fourth, the gaps of 11 monolayers were on average a fifth narrower than tunnelling spectra give on a substrate (which itself narrows them), and the ionisation energies of three dichalcogenides were within 0.15 eV of the usual values on a substrate, so that with the narrow gaps their affinities came out 0.4 to 0.6 eV too large, while wide-gap BN's ionisation energy was 1.5 eV too small. Those tests were all without HSE06."}, "notes": ["The layer's other figures leave out spin–orbit coupling.", "The shortest contact between the crystal's layers is I–I.", "The layer was relaxed with about 14 Å of vacuum between its images, keeping its symmetry, and wasn't tested for distortions or unstable vibrations. Its cell is converged to about 0.3% by its stress, with any steps made between relaxations in fixed cells.", "The space group and the ground state are the bulk crystal's, as are the sizes of the errors in the later notes, though their warnings about the method hold for the layer too.", "The remaining notes are on the crystal's structure and ground state.", "The gap of a halide in r²SCAN+rVV10 is typically 25 to 35% too narrow, by our tests.", "With spin–orbit coupling a gap in r²SCAN+rVV10 is usually too narrow, so it needn't be nearer the real one than the gap without."], "caution": "Some of these results are doubtful; see the notes after them.", "structure": {"free_layer": {"layer_group_in_its_standard_setting": "p2_1/m11", "cell": {"a": 4.376, "b": 14.958, "gamma": 90.0}, "columns": ["element", "x", "y", "height_Å"], "atoms": [["Ca", 0.75, 0.3715, -0.236], ["Ca", 0.25, 0.128, -0.206], ["Ca", 0.75, 0.872, 0.206], ["Ca", 0.25, 0.6285, 0.236], ["I", 0.25, 0.294, -2.125], ["I", 0.75, 0.0265, -1.882], ["I", 0.75, 0.5567, -1.71], ["I", 0.25, 0.4433, 1.71], ["I", 0.25, 0.9735, 1.882], ["I", 0.75, 0.706, 2.125], ["Cl", 0.25, 0.7919, -0.986], ["Cl", 0.75, 0.2081, 0.986]], "relaxed_in": "r²SCAN+rVV10"}, "bulk_crystal": {"cell": {"a": 18.51, "b": 4.377, "c": 15.073, "beta": 131.35}, "sites": [["Ca", "4i", 0.2508, 0, 0.3721], ["Ca", "4i", 0.2442, 0, 0.8654], ["I", "4i", 0.1231, 0, 0.9384], ["I", "4i", 0.1188, 0, 0.4382], ["I", "4i", 0.3815, 0, 0.814], ["Cl", "4i", 0.3434, 0, 0.2856]], "relaxed_in": "r²SCAN+rVV10", "starting_structure": "a calculated one from the Alexandria database"}}, "values": {"exfoliation_energy_meV_per_Å2": 8.1, "exfoliation_energy_meV_per_atom": 45, "layer_band_gap_eV": 4.41, "layer_gap_is_direct": true, "layer_valence_top_at": "Γ", "layer_conduction_bottom_at": "Γ", "layer_band_gap_hse06_eV": 5.1, "layer_band_gap_with_spin_orbit_eV": 4.17, "layer_ionisation_energy_eV": 7.04, "layer_electron_affinity_eV": 2.63, "layer_magnetic_order": "none", "layer_thickness_between_outermost_nuclei_Å": 4.25, "layer_strain_when_freed_percent": {"least": -0.8, "greatest": 0.0}, "layer_spacing_in_the_crystal_Å": 6.95, "shortest_contact_between_layers_Å": 4.15}, "ground_state": {"method": "r²SCAN+rVV10", "program": "dft", "energy_above_hull_meV_per_atom": 24, "magnetic_order": "none"}, "notes_on_the_results": {"notes": ["Where the edges lie is less sure than the gap, since other valleys may come close.", "In HSE06, by the DFT code, at the same positions and without spin–orbit coupling, the layer's gap is 5.10 eV, direct or nearly so. The crystal's gap in HSE06 is 4.78 eV.", "In the DFT code's r²SCAN+rVV10, the layer's gap is 4.17 eV with spin–orbit coupling and 4.41 eV without.", "The remaining notes are on the crystal's structure and ground state.", "The crystal's relaxation moved far from the starting structure."]}, "run_times": {"this_property": ["r²SCAN+rVV10 single point, 11 runs (12 atoms): from 20 s (48 k-points) to 1.8 min (12 k-points, cell with vacuum) on 4 vCPUs, summing to 8.6 min.", "r²SCAN+rVV10 single point (12 atoms, 48 k-points): 14 s on 16 vCPUs (Intel Xeon).", "r²SCAN+rVV10 relaxation in a fixed cell, 4 runs (12 atoms, 12 k-points, cell with vacuum): from 10 s (4 steps) to 13 s (5 steps) on 16 vCPUs (AMD EPYC), summing to 45 s.", "r²SCAN+rVV10 single point with band energies, 4 runs (12 atoms, cell with vacuum): from 18 s (8 k-points, bands at 36 k-points) to 26 s (12 k-points, bands at 42 k-points) on 16 vCPUs (AMD EPYC), summing to 87 s.", "HSE06 single point with band energies (12 atoms, 4 k-points, bands at 2 k-points, cell with vacuum): 35 s on 32 vCPUs (Intel Xeon).", "HSE06 single point with band energies (12 atoms, 24 k-points, bands at 2 k-points): 16 s on 16 vCPUs (AMD EPYC).", "r²SCAN+rVV10+SOC single point with band energies, 2 runs (12 atoms, 6 k-points, cell with vacuum): 24 s (bands at 12 k-points) and 26 s (with a search for the band edges over many further k-points) on 16 vCPUs (AMD EPYC).", "Together these used 1.8 vCPU-hours."]}}